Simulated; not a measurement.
{"formula": "BaFe4As12", "space_group": "Im-3", "property": "electric field gradients and quadrupole couplings", "method": {"name": "r²SCAN", "program": "dft", "known_error": "These runs use the DFT code's usual PAW data, as the ground state did."}, "notes": ["The gradients are for atoms at rest. Vzz is the tensor's principal value of largest size. A coupling is the size of eQVzz/h, for the isotope's tabulated quadrupole moment Q (Stone, IAEA, INDC(NDS)-0833, 2021).", "The remaining notes are on the crystal's structure and ground state.", "r²SCAN puts the magnetic metals Cr, Fe and Co too low in energy beside many of their compounds, so one that has been made can seem unstable, most of all where that element is among its competing phases.", "r²SCAN can give a metal moments that are too large, or that the real one lacks, and can choose the wrong order."], "caution": "Some of these results are doubtful; see the notes after them.", "values": {"sites": {"Ba": {"Vzz_1e21_V_per_m2": 0.62, "asymmetry": 0.09, "isotope": "137Ba", "quadrupole_coupling_size_MHz": 3.52, "highest_NQR_line_MHz": 1.76}, "Fe": {"Vzz_1e21_V_per_m2": 8.97, "asymmetry": 0.58}, "As": {"Vzz_1e21_V_per_m2": -17.7, "asymmetry": 0.45, "isotope": "75As", "quadrupole_coupling_size_MHz": 133, "highest_NQR_line_MHz": 68.8}}}, "structure": {"cell": {"a": 8.396}, "sites": [["Ba", "2a", 0, 0, 0], ["Fe", "8c", 0.25, 0.25, 0.25], ["As", "24g", 0, 0.1536, 0.3482]], "relaxed_in": "r²SCAN", "starting_structure": "a calculated one from the Alexandria database"}, "ground_state": {"method": "r²SCAN", "program": "dft", "energy_above_hull_meV_per_atom": 27, "magnetic_order": "antiferromagnetic", "kind_of_order_is_decided_in_this_method": false}, "notes_on_the_results": {"notes": ["At Ba and Fe, a coarser mesh of k-points may change the gradient by up to a quarter, or by 0.04 × 10²¹ V/m² where it is small.", "The gradients are those of the magnetic state, whose order, uneven filling of the orbitals or slight distortion can give a site a gradient or an asymmetry that the structure's symmetry forbids. Where it makes a site's atoms differ, the largest is given. Vzz runs from −17.7 to −11.9 at As and from −1.73 to +8.97 at Fe. An NQR line leaves out the hyperfine field of that order, which would split it.", "The remaining notes are on the crystal's structure and ground state.", "The magnetic order is undecided, since a last start reached a state below the one that is given, and no other orders were tried there.", "Relaxed from the opposed order's symmetrised structure and larger moments, the crystal reaches a state with parallel spins that lies 7.2 meV per magnetic atom below the state that is given. So it would distort, and the values are the undistorted crystal's.", "In its magnetic order, a distortion strains the crystal by up to 0.6% and shifts atoms by up to 0.05 Å, which is averaged out in the structure that is given.", "The ground state's bands, in r²SCAN, touch or overlap only slightly, and that functional can close a real gap."]}, "run_times": {"this_property": ["r²SCAN single point with electric field gradients (34 atoms, 180 k-points, spin-polarised): 5.9 min on 16 vCPUs (Intel Xeon).", "r²SCAN single point with electric field gradients on a coarser k-mesh as a check (34 atoms, 96 k-points, spin-polarised): 6.9 min on 16 vCPUs (Intel Xeon).", "Together these used 3.4 vCPU-hours."]}}